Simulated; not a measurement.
{"formula": "Zn(N3)2", "space_group": "P2_1/c", "property": "point defect", "of": {"defect": "N vacancy", "site": ["N", "4e", 0.4065, 0.5677, 0.8233]}, "method": {"name": "HSE06 supercell at one k-point, with the atoms held where r²SCAN+rVV10 left them after a search in PBEsol, and corrected for its size", "program": "VASP 6.6.1, with our DFT code for the band gap and the permittivities, and pydefect 0.10.1 for the correction", "known_error": "Seven anion vacancies' levels were 0.5 eV from measured ones on average."}, "notes": ["The remaining notes are on the crystal's structure and ground state.", "r²SCAN makes azides too stable beside N₂. So an azide can seem stable though the real one would release energy by giving off N₂.", "The gap in r²SCAN+rVV10 is typically 20 to 30% too narrow, by our tests."], "caution": "Some of these results are doubtful; see the notes after them.", "structure": {"cell": {"a": 3.433, "b": 16.053, "c": 7.275, "beta": 111.31}, "sites": [["Zn", "4e", 0.0558, 0.0847, 0.1026], ["N", "4e", 0.1604, 0.5378, 0.6741], ["N", "4e", 0.1965, 0.74, 0.6392], ["N", "4e", 0.2962, 0.7016, 0.2324], ["N", "4e", 0.3633, 0.0961, 0.5355], ["N", "4e", 0.3938, 0.6386, 0.3318], ["N", "4e", 0.4065, 0.5677, 0.8233]], "relaxed_in": "r²SCAN+rVV10", "starting_structure": "a calculated one from the Materials Project"}, "values": {"host_band_gap_eV": 4.91, "stable_charges": [1, 0, -1], "transition_levels": [{"charges": "+1/0", "above_valence_band_eV": 3.51, "below_conduction_band_eV": 1.39}, {"charges": "0/-1", "above_valence_band_eV": 4.18, "below_conduction_band_eV": 0.73}]}, "ground_state": {"method": "r²SCAN+rVV10", "program": "our DFT code", "energy_above_hull_meV_per_atom": 405, "magnetic_order": "none"}, "notes_on_the_results": {"notes": ["Charges from +3 to −1 were calculated, in a supercell of 112 atoms whose images lie 9.1 Å apart. There, at one mean-value k-point, away from Γ, VASP relaxed 16 defect structures with PBEsol, and then, with r²SCAN+rVV10, the best at each charge that the defect held. A relaxation stops, often at its first step in the second functional, once it is predicted to gain under 4 meV more in the first or 8 meV in the second, and that gain is counted. One that runs out of steps may have up to 50 meV left. The size correction (after Kumagai and Oba) uses a static permittivity of 3.7 to 7.2 by axis. Of three sites it is on the one that is lowest at a charge of +1, by 0.01 and 0.89 eV in PBEsol. Its other charges were started only there, and on another site its levels may differ. Of the six sites that N has, only three were calculated.", "VASP then ran HSE06 on three of the defect's structures and on the perfect cell, with the atoms held. Those are the states that were stable in r²SCAN or might become so, and the hybrid hasn't tested any other charge. The valence-band top is the perfect cell's highest level, moved by r²SCAN's step from its k-point to the true top, and the gap of 4.9 eV is HSE06's by our DFT code.", "As the Fermi level rises through the gap, the defect's charge goes from +1 to 0, then −1. (+1/0) lies 3.51 eV above the valence-band top and 1.39 eV below the conduction-band bottom. (0/−1) lies 4.18 eV above the valence-band top and 0.73 eV below the conduction-band bottom.", "Counting from the valence-band top, the study from r²SCAN+rVV10's energies, in the same gap, has (+1/0) at 3.29 eV; (0/−1) at 3.77 eV.", "At a charge of +1, its 2 nearest N (at first 1.14 to 1.21 Å away) move by 0.4 to 0.8 Å inwards. At a charge of 0, with one unpaired electron and 60% of the atoms' spin on one N, its 2 nearest N (at first 1.14 to 1.21 Å away) move by 0.3 to 0.8 Å inwards. At a charge of −1, its 2 nearest N (at first 1.14 to 1.21 Å away) move by 0.5 to 0.7 Å inwards.", "At a charge of 0, HSE06 leaves a force of 1.4 eV/Å, net of any in the perfect cell, on an atom, so that state might gain up to some tenths of an eV by relaxing.", "In the study in r²SCAN, the last electron at a charge of −1 is bound hardly more deeply, if at all, than one that traps itself in the perfect crystal, which gains 1.44 eV with its self-interaction avoided. So it may belong or pass to the host, and that charge may not be stable. HSE06 often makes so wide a gap too narrow, by a few tenths of an eV or, in the widest, by over 2 eV, so levels may lie further from one edge or both than is given, and one just inside the true gap may be missed."]}, "run_times": {"this_property": ["Our DFT code, r²SCAN single point, 2 runs (28 atoms): 15 s (28 k-points) and 26 s (120 k-points) on 4 vCPUs (Intel Xeon).", "Our DFT code, r²SCAN single point with band energies, 2 runs (28 atoms): 10 s (48 k-points, bands at 4 k-points) and 17 s (28 k-points, bands at 75 k-points) on 16 vCPUs.", "Our DFT code, r²SCAN single point with band energies, 2 runs (28 atoms, 28 k-points): 17 s (bands at 36 k-points) and 17 s (bands at 10 k-points) on 4 vCPUs (Intel Xeon 6975P-C).", "Our DFT code, HSE06 single point with band energies (28 atoms, 18 k-points, bands at 5 k-points): 2.5 min on 16 vCPUs (AMD EPYC).", "Our DFT code, r²SCAN DFPT Γ-point phonons, permittivity and Born charges with their ground state (28 atoms, 28 k-points, further k-points of its own for the field's response): 2.4 min on 4 vCPUs (AMD EPYC 9R45).", "pydefect, finite-size charge corrections, 17 runs: 2 to 4 s each on 4 vCPUs, summing to 40 s.", "Its runs, timed or not, include those on the perfect crystal, and the semilocal search for the defect's structures."]}}